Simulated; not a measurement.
{"formula": "Ca2LaUO6", "space_group": "Pc", "property": "effective masses", "method": {"name": "r²SCAN+U without spin–orbit coupling or phonons, as the bare bands' conductivity masses, averaged over each edge's carriers at 300 K", "program": "The DFT code and BoltzTraP2 26.3.1"}, "notes": ["A carrier's mass is the harmonic mean over directions.", "The distance to the next band is the least at one k-point, among the states within 0.1 eV of the edge.", "A density-of-states mass is that of one band with both spins which would hold as many carriers.", "The moments are held in their order, which a real crystal may have lost at 300 K. Another order, even of nearly the same energy, can halve or double a heavy mass.", "Values are capped at 50 mₑ. A heavier mass is only rough, and the interpolation's noise can make it far too light.", "These masses can depend strongly on the U, and with the same U two codes differed by a quarter in one of our tests. Real carriers in such a crystal may hop as small polarons, which are left out.", "In reality an actinide's 5f bands are much changed by spin–orbit coupling and by correlation, which are left out, so the figures for any edge that is made of them are only a rough guide.", "Coordinates of k are in the reciprocal axes of the conventional cell.", "The remaining notes are on the crystal's structure and ground state.", "The ground state's moments on uranium are the spins alone, without the orbital moments that spin–orbit coupling brings. The real moments on uranium, and their order, may be quite different, or they may vanish.", "In our tests on UO₂, CeO₂ and CeF₃, the gap in r²SCAN+U was about 1 to 3 eV too narrow (against the measured gaps in Chen and Kaltsoyannis, J. Phys. Chem. C 126, 11426, 2022; Lukens et al., Chemical Science, 2023; and Itoh et al., Journal of Luminescence, 2009).", "With spin–orbit coupling a gap in r²SCAN+U is usually too narrow, so it needn't be nearer the real one than the gap without.", "r²SCAN+U can choose the wrong magnetic order, or give one to a crystal that really has none."], "caution": "Some of these results are doubtful; see the notes after them.", "structure": {"cell": {"a": 5.825, "b": 6.042, "c": 10.254, "beta": 124.15}, "sites": [["Ca", "2a", 0, 0.2007, 0], ["Ca", "2a", 0.2276, 0.2476, 0.744], ["La", "2a", 0.4582, 0.3048, 0.489], ["U", "2a", 0.7267, 0.246, 0.2423], ["O", "2a", 0.0872, 0.0677, 0.3031], ["O", "2a", 0.3715, 0.4304, 0.1848], ["O", "2a", 0.4655, 0.045, 0.664], ["O", "2a", 0.6215, 0.3125, 0.0061], ["O", "2a", 0.8348, 0.1806, 0.4803], ["O", "2a", 0.9886, 0.4616, 0.8219]], "relaxed_in": "r²SCAN+U (U = 1 eV on uranium)", "starting_structure": "a guess, made by putting other elements into another crystal's structure, and relaxing or resizing it with learned potentials"}, "values": {"electron_mass_mₑ": 3.7, "electron_masses_by_direction_mₑ": {"at 4° from the normal to the ab plane": 2.6, "along b": 4.0, "at 4° from a": 5.3}, "electron_density_of_states_mass_mₑ": 4.0, "effective_density_of_conduction_states_at_300_K_per_cm3": 2e+20, "conduction_bottom_at": "zone-boundary point k = (0.5, 0, 0)", "distance_to_the_next_conduction_band_of_its_spin_eV": 0.0, "distance_to_the_conduction_bottom_of_the_other_spin_eV": 0.16, "hole_mass_mₑ": "over 50", "hole_masses_by_direction_mₑ": {"at 10° from c": "over 50", "at 10° from the normal to the bc plane": "over 50", "along b": "over 50"}, "hole_density_of_states_mass_mₑ": 25, "effective_density_of_valence_states_at_300_K_per_cm3": 3.2e+21, "valence_top_at": "Γ", "distance_to_the_next_valence_band_of_its_spin_eV": 0.0, "distance_to_the_valence_top_of_the_other_spin_eV": 1.38}, "ground_state": {"method": "r²SCAN+U", "program": "dft", "energy_above_hull_meV_per_atom": 13, "magnetic_order": "ferromagnetic", "kind_of_order_is_decided_in_this_method": false}, "notes_on_the_results": {"notes": ["The valence band comes within 0.02 eV of its top at the zone-boundary point k = (0.5, 0, 0) too.", "Holes, whose edge lies at Γ: 84 mₑ at 10° from c, 350 at 10° from the normal to the bc plane and 430 along b, with a harmonic mean of 180. Their band comes within 0.02 eV of that edge at the zone-boundary point k = (0.5, 0, 0), where the gap counts as direct. Their density-of-states mass, that of one band with both spins which would hold as many carriers as all their valleys do, is 25.3 mₑ. At the edge's own wavevector, the next band of its spin lies 0.02 eV lower. Among the states within 0.1 eV of the edge, that vertical distance falls to zero. The other spin's edge lies about 1.38 eV lower.", "The remaining notes are on the crystal's structure and ground state.", "The magnetic order is undecided, since the lowest states are too close to rank with confidence.", "The gap depends on the order: in r²SCAN+U and on the same k-points, another state, with opposed spins and no net moment, has a gap that is 0.10 eV wider."], "on_the_method": {"known_error": "We have no test on magnets or on bands as narrow as its electrons' and holes', whose masses depend strongly on the functional and the U, and whose real carriers often hop as small polarons."}}, "run_times": {"this_property": ["r²SCAN+U single point with band energies, 6 runs (20 atoms, 160 k-points, spin-polarised): from 2.2 min (bands at 1 k-point) to 7.3 min (bands at 320 k-points) on 16 vCPUs (Intel Xeon), summing to 23 min.", "BoltzTraP2, band interpolation and Boltzmann transport (20 atoms, 22 bands, 442 irreducible k-points): 10 s on 4 vCPUs (AMD EPYC).", "Together these used 6.3 vCPU-hours."]}}